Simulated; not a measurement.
{"material": "amorphous Hf₀.₇Sr₀.₃O₁.₀₃N₀.₄₄ on GaN", "family": "amorphous insulators on GaN and silicon carbide", "design": {"channel": "GaN", "host": "Hf", "guest": "Sr", "share": 0.3, "nitrogen": 0.3}, "what": "one cell of amorphous Hf₀.₇Sr₀.₃O₁.₀₃N₀.₄₄", "formula": "Hf28Sr12N18O41", "method": "Quenched from the melt with the learned potential PET-MAD, which also gave the vibrations, and relaxed with its cell in r²SCAN (our DFT code). The gap with vibrations is from one snapshot, so its difference from the gap at rest is noisy. A gap is at Γ. It passes over one filled level for every 20 anions, and up to as many empty ones that are spread over fewer than ten atoms. The optical permittivity is from r²SCAN in VASP.", "check_against_measurements": {"summary": "Barriers for holes were compared with 18 photoemission values from three groups, mostly of simple oxides on GaN. A change of insulator within one group's values was 0.63 eV off, against 1.03 eV for predicting no change, but among the metal oxides alone it was hardly better than predicting no change. Barriers for electrons failed the same check (1.6 eV off, no better than no change), and oxynitrides, the interface's own dipole and the other properties are unchecked.", "properties": {"barrier for holes": {"bar": "missed, with an error in a change of 0.63 eV, where 0.5 was allowed and predicting no change gives 1.03", "least_change_taken_as_resolved": "0.65 eV"}}, "failed": {"barrier for electrons": "an error in a change of 1.63 eV, against a bar of 0.50 and 1.60 for predicting no change"}}, "known_limit": "Against 12 measured cases on GaN and SiC, ten of this method's conduction edges were within about 0.8 eV, as often high as low. MgO's was about 3 eV too low, and that of an oxide of Al and Ti 1.5 eV too high. So a change in the barrier for electrons between insulators was no better than predicting none.", "caveats": ["By our own rule, a cell is partly crystallised if its cations' strongest Bragg peak is over half a perfect crystal's. Glassy ones have 0.15 to 0.4 of it, and some lie between.", "The hybrid's gaps of these glasses can miss those of real films by about 2 eV either way. Silica's is 9.9 eV against a measured 8.9 (Afanas'ev and Stesmans, 2000), and MgO's barriers on GaN are 2.3 eV for holes and 0.1 for electrons, against a measured 1.2 and 2.8 (Supardan and colleagues, 2019)."], "quench_ps": 13.8, "partly_crystallised": false, "density_g_cm3": 7.646, "optical_permittivity_zz": 4.395, "gap_ev": {"r2scan": 3.354, "hse06": 4.144, "dielectric_dependent_pbe0": 4.7, "dielectric_dependent_pbe0_with_vibrations": 4.485}, "cations": {"Hf": {"anions_around": 5.321, "median_bond_angstrom": 2.088}, "Sr": {"anions_around": 6.167, "median_bond_angstrom": 2.593}}, "largest_force_left_ev_angstrom": 0.053, "structure_from_learned_potential": {"lattice_angstrom": [[11.45, 0.0, 0.0], [0.0, 11.45, 0.0], [0.0, 0.0, 11.45]], "sites_fractional": [["Hf", 0.089, 0.6477, 0.3065], ["O", 0.0503, 0.5644, 0.877], ["N", 0.8089, 0.9605, 0.3764], ["Sr", 0.1558, 0.7341, 0.7965], ["Hf", 0.2763, 0.5715, 0.5517], ["Hf", 0.0756, 0.043, 0.6318], ["Sr", 0.0928, 0.381, 0.7927], ["Hf", 0.6034, 0.1963, 0.7098], ["O", 0.7351, 0.8089, 0.1813], ["N", 0.4234, 0.9722, 0.0013], ["N", 0.3569, 0.4359, 0.0429], ["Hf", 0.8607, 0.4428, 0.2984], ["N", 0.0109, 0.5005, 0.3772], ["Sr", 0.9224, 0.8482, 0.0939], ["N", 0.585, 0.7828, 0.3548], ["Hf", 0.782, 0.7787, 0.3476], ["Hf", 0.4238, 0.6985, 0.3455], ["N", 0.3831, 0.7791, 0.188], ["Hf", 0.3965, 0.3699, 0.6863], ["Sr", 0.594, 0.5, 0.4438], ["O", 0.7439, 0.3176, 0.7242], ["O", 0.5234, 0.318, 0.3562], ["Sr", 0.4732, 0.6179, 0.8431], ["O", 0.3183, 0.2791, 0.2525], ["Sr", 0.142, 0.3714, 0.1388], ["Hf", 0.8898, 0.6101, 0.9033], ["O", 0.4671, 0.8176, 0.7582], ["O", 0.6948, 0.8724, 0.595], ["Hf", 0.3754, 0.2871, 0.951], ["Hf", 0.4648, 0.3833, 0.1946], ["Hf", 0.7117, 0.4963, 0.7089], ["O", 0.9205, 0.9251, 0.6676], ["Sr", 0.2492, 0.9326, 0.4176], ["O", 0.2829, 0.2903, 0.801], ["Hf", 0.9563, 0.5453, 0.5502], ["Hf", 0.3251, 0.6083, 0.1089], ["O", 0.682, 0.9667, 0.996], ["Hf", 0.5427, 0.9024, 0.8996], ["O", 0.8671, 0.7073, 0.5112], ["N", 0.9511, 0.127, 0.5142], ["Hf", 0.8162, 0.0006, 0.5464], ["N", 0.5185, 0.3136, 0.8425], ["O", 0.3138, 0.5336, 0.7214], ["N", 0.1647, 0.5925, 0.1634], ["O", 0.3739, 0.0932, 0.3637], ["Sr", 0.6861, 0.6079, 0.1096], ["Hf", 0.1146, 0.0949, 0.9566], ["O", 0.5477, 0.463, 0.6588], ["O", 0.5632, 0.7564, 0.0011], ["N", 0.4356, 0.6523, 0.5266], ["O", 0.3048, 0.7116, 0.9627], ["O", 0.4885, 0.217, 0.0826], ["Hf", 0.8342, 0.2784, 0.5604], ["O", 0.8964, 0.3904, 0.1386], ["O", 0.6582, 0.6732, 0.6878], ["Hf", 0.5596, 0.8505, 0.171], ["Hf", 0.3873, 0.2539, 0.4389], ["O", 0.0432, 0.2667, 0.9772], ["O", 0.619, 0.4056, 0.1093], ["O", 0.0728, 0.1145, 0.7889], ["O", 0.988, 0.3716, 0.6044], ["N", 0.3039, 0.3967, 0.5187], ["O", 0.7839, 0.4616, 0.5429], ["O", 0.8669, 0.7794, 0.8457], ["O", 0.2348, 0.6922, 0.402], ["O", 0.0124, 0.194, 0.2364], ["Hf", 0.6396, 0.1081, 0.0867], ["O", 0.4347, 0.9176, 0.5323], ["Hf", 0.8158, 0.7607, 0.6734], ["Hf", 0.8827, 0.1317, 0.3315], ["O", 0.2601, 0.1711, 0.0308], ["Hf", 0.66, 0.3582, 0.9466], ["N", 0.7544, 0.2122, 0.9684], ["Hf", 0.3691, 0.1039, 0.1843], ["O", 0.2029, 0.1258, 0.5454], ["N", 0.7149, 0.1373, 0.5819], ["O", 0.9577, 0.0554, 0.0195], ["Hf", 0.5286, 0.7871, 0.5936], ["O", 0.5779, 0.0439, 0.7877], ["O", 0.8739, 0.5904, 0.7089], ["Sr", 0.8272, 0.0288, 0.8506], ["O", 0.7568, 0.5809, 0.3121], ["N", 0.4465, 0.5493, 0.2542], ["O", 0.1086, 0.6084, 0.6058], ["N", 0.5384, 0.0214, 0.2077], ["Sr", 0.1051, 0.2882, 0.4444], ["N", 0.819, 0.291, 0.3827], ["N", 0.7281, 0.5118, 0.89], ["Hf", 0.8994, 0.2258, 0.0738], ["O", 0.1541, 0.9209, 0.9484], ["N", 0.4623, 0.216, 0.6017], ["Hf", 0.2921, 0.8718, 0.053], ["O", 0.2426, 0.9829, 0.1855], ["O", 0.9631, 0.7659, 0.2873], ["Sr", 0.3566, 0.0267, 0.6904], ["O", 0.883, 0.6503, 0.0636], ["O", 0.1762, 0.9054, 0.6395], ["Sr", 0.5736, 0.0285, 0.4186], ["O", 0.7801, 0.1327, 0.1865]]}, "structure_after_r2scan": {"lattice_angstrom": [[11.397, 0.03, -0.186], [0.03, 11.382, -0.025], [-0.186, -0.025, 11.651]], "sites_fractional": [["Hf", 0.0953, 0.648, 0.3117], ["O", 0.0494, 0.547, 0.8765], ["N", 0.8057, 0.9607, 0.3848], ["Sr", 0.1586, 0.7157, 0.7916], ["Hf", 0.2848, 0.5769, 0.5447], ["Hf", 0.0676, 0.0336, 0.6533], ["Sr", 0.0742, 0.3502, 0.8062], ["Hf", 0.6064, 0.1953, 0.7028], ["O", 0.7461, 0.8126, 0.1785], ["N", 0.3891, 0.9796, 0.9376], ["N", 0.3613, 0.4444, 0.039], ["Hf", 0.8691, 0.4422, 0.2995], ["N", 0.0182, 0.5014, 0.3827], ["Sr", 0.9514, 0.8336, 0.0984], ["N", 0.5882, 0.7908, 0.3402], ["Hf", 0.7864, 0.7824, 0.3445], ["Hf", 0.4256, 0.7094, 0.3358], ["N", 0.3832, 0.7895, 0.1773], ["Hf", 0.3972, 0.3711, 0.6822], ["Sr", 0.6015, 0.5082, 0.4398], ["O", 0.7508, 0.3128, 0.7287], ["O", 0.5319, 0.3246, 0.3514], ["Sr", 0.4786, 0.6155, 0.8495], ["O", 0.3238, 0.2928, 0.2478], ["Sr", 0.1427, 0.3762, 0.1349], ["Hf", 0.8918, 0.6076, 0.9012], ["O", 0.469, 0.8097, 0.7555], ["O", 0.6889, 0.87, 0.5909], ["Hf", 0.3744, 0.2952, 0.9466], ["Hf", 0.4711, 0.3919, 0.189], ["Hf", 0.7155, 0.4937, 0.706], ["O", 0.9091, 0.927, 0.6788], ["Sr", 0.2381, 0.9361, 0.442], ["O", 0.2811, 0.3064, 0.7968], ["Hf", 0.9619, 0.5466, 0.5531], ["Hf", 0.3231, 0.613, 0.1063], ["O", 0.6606, 0.9719, 0.0096], ["Hf", 0.5359, 0.9086, 0.8903], ["O", 0.8659, 0.7073, 0.5132], ["N", 0.9453, 0.1247, 0.529], ["Hf", 0.807, 0.0035, 0.5516], ["N", 0.5204, 0.3115, 0.839], ["O", 0.3285, 0.5447, 0.709], ["N", 0.1653, 0.5974, 0.1677], ["O", 0.3532, 0.1023, 0.3597], ["Sr", 0.6931, 0.6108, 0.1054], ["Hf", 0.1202, 0.0792, 0.9832], ["O", 0.5538, 0.4534, 0.6522], ["O", 0.5545, 0.7655, 0.9999], ["N", 0.4448, 0.6539, 0.5116], ["O", 0.3047, 0.7049, 0.9558], ["O", 0.4833, 0.2222, 0.0829], ["Hf", 0.8348, 0.2789, 0.5618], ["O", 0.9087, 0.3823, 0.1477], ["O", 0.658, 0.6688, 0.6835], ["Hf", 0.5662, 0.8556, 0.1656], ["Hf", 0.396, 0.2643, 0.4319], ["O", 0.0383, 0.2506, 0.9902], ["O", 0.6231, 0.4065, 0.0996], ["O", 0.0854, 0.1002, 0.8106], ["O", 0.992, 0.3735, 0.6093], ["N", 0.3082, 0.4005, 0.5116], ["O", 0.7856, 0.4619, 0.5463], ["O", 0.8565, 0.7771, 0.8472], ["O", 0.2398, 0.7047, 0.4009], ["O", 0.0145, 0.1741, 0.2486], ["Hf", 0.635, 0.1186, 0.0951], ["O", 0.4289, 0.918, 0.5352], ["Hf", 0.8134, 0.7599, 0.6728], ["Hf", 0.882, 0.128, 0.3409], ["O", 0.2571, 0.1954, 0.0309], ["Hf", 0.6662, 0.3555, 0.9411], ["N", 0.7551, 0.206, 0.9784], ["Hf", 0.3582, 0.1191, 0.182], ["O", 0.1918, 0.1149, 0.5674], ["N", 0.7047, 0.1456, 0.5671], ["O", 0.9574, 0.0438, 0.0366], ["Hf", 0.5269, 0.786, 0.5971], ["O", 0.598, 0.0397, 0.7812], ["O", 0.8794, 0.5923, 0.7089], ["Sr", 0.8232, 0.011, 0.8707], ["O", 0.7613, 0.5798, 0.3075], ["N", 0.4507, 0.558, 0.247], ["O", 0.1158, 0.6152, 0.5973], ["N", 0.5208, 0.0254, 0.1994], ["Sr", 0.1069, 0.2818, 0.4595], ["N", 0.8337, 0.2946, 0.3874], ["N", 0.7316, 0.5117, 0.8867], ["Hf", 0.9015, 0.214, 0.0876], ["O", 0.1323, 0.8951, 0.9569], ["N", 0.4573, 0.2158, 0.5981], ["Hf", 0.2938, 0.8704, 0.0307], ["O", 0.2288, 0.0044, 0.1375], ["O", 0.97, 0.7676, 0.2943], ["Sr", 0.3505, 0.0304, 0.7], ["O", 0.8893, 0.6419, 0.0609], ["O", 0.169, 0.8956, 0.6497], ["Sr", 0.5615, 0.0226, 0.4134], ["O", 0.7733, 0.1372, 0.2002]]}, "run_times": ["r²SCAN and HSE06 on the channel's crystal in our DFT code (4 atoms): 11 s on 16 vCPUs (Intel Xeon).", "melt, quench and vibrations of the glass with PET-MAD, 6 runs (99 atoms): 633 to 1,628 s each on 4 vCPUs (AMD EPYC, Intel Xeon).", "r²SCAN relaxation of the glass in our DFT code, 6 runs (99 atoms): 252 to 571 s each on 16 vCPUs (Intel Xeon).", "levels of the glass in our DFT code, once with HSE06 and twice with dielectric-dependent PBE0, 6 runs (99 atoms): 800 to 1,305 s each on 16 vCPUs (Intel Xeon).", "melt and quench of the insulator on the channel with PET-MAD, 10 runs (285 atoms): 949 to 1,520 s each on 16 vCPUs (AMD EPYC).", "r²SCAN relaxation of the stack in our DFT code, 10 runs (375 atoms): 633 to 1,257 s each on 16 vCPUs (Intel Xeon)."]}